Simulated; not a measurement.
{"formula": "Mo3Te4Se2", "space_group": "P-6m2", "property": "electronic permittivity and Born charges", "method": {"name": "HSE06 perturbation theory, with the ions held, on the structure from r²SCAN+rVV10", "program": "dft", "known_error": "In our tests of HSE06 on 19 crystals without moments, the electronic permittivity was typically 2% from the measured one, and at worst 35% too low."}, "notes": ["The structure's stability wasn't tested in HSE06.", "The values leave out spin–orbit coupling.", "The remaining notes are on the crystal's structure and ground state.", "With spin–orbit coupling a gap in r²SCAN+rVV10 is usually too narrow, so it needn't be nearer the real one than the gap without."], "caution": "Some of these results are doubtful; see the notes after them.", "structure": {"cell": {"a": 3.457, "c": 21.454}, "sites": [["Mo", "1a", 0, 0, 0], ["Mo", "2h", "1/3", "2/3", 0.3162], ["Te", "2g", 0, 0, 0.2311], ["Te", "2g", 0, 0, 0.4014], ["Se", "2h", "1/3", "2/3", 0.0751]], "relaxed_in": "r²SCAN+rVV10", "starting_structure": "a calculated one from the Alexandria database"}, "values": {"electronic_permittivity": null, "refractive_index": null, "principal_refractive_indices": null, "birefringence": null, "reflectance_below_the_gap": null, "electronic_polarisability_Å3_per_formula_unit": null, "electronic_permittivity_tensor": null, "born_charges_e": null}, "ground_state": {"method": "r²SCAN+rVV10", "program": "dft", "energy_above_hull_meV_per_atom": 39, "magnetic_order": "none"}, "notes_on_the_results": {"notes": ["The numbers that follow are only as calculated, and are too unsure to count as results. The response to a field didn't converge with the k-points of our usual mesh, and no finer one was run.", "Electronic permittivity ε∞, with the ions held: 16.91 in the plane of a and b and 6.32 along c, with a mean of 13.38. Well below the gap and above the vibrations, the mean gives a refractive index of 3.658, and the birefringence is 1.598, with the lower index for a field along c.", "Born charges in e, as means over directions: Mo1 −1.44 (principal values −1.68, −1.68 and −0.96), Mo2 −2.51 (principal values −3.29, −3.29 and −0.94), Te1 +1.25 (principal values +0.44, +1.65 and +1.65), Te2 +1.25 (principal values +0.47, +1.64 and +1.64), Se +0.73 (principal values +0.51, +0.85 and +0.85).", "Where the gap without exact exchange is narrow or closed, as it is here, HSE06's electronic permittivity can be far off.", "The remaining notes are on the crystal's structure and ground state.", "In a separate calculation of its elastic constants at 0 K, a strain lowered the structure's energy, so it came out mechanically unstable. These values are for it undistorted.", "In r²SCAN+rVV10, a gap as narrow as this crystal's is often half the real one, or less."]}, "run_times": {"this_property": ["HSE06 single point (9 atoms, 49 k-points): 29 s on 16 vCPUs (Intel Xeon).", "HSE06 DFPT permittivity and Born charges with their ground state (9 atoms, 49 k-points): 5.6 min on 32 vCPUs (Intel Xeon).", "Together these used 3.1 vCPU-hours."]}}